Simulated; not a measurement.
{"formula": "C10H16N2O4", "space_group": "P2_1", "property": "spin–orbit splittings at the band edges", "method": {"name": "r²SCAN with spin–orbit coupling", "program": "dft", "known_error": "In our tests on 11 semiconductors with no atom heavier than tellurium, r²SCAN's split-off energies were typically 5% under the measured ones (in Carrier and Wei, arXiv:cond-mat/0403409), while its gaps are usually too narrow, and its spin splittings have had only one test against measurement (Sakano et al., arXiv:1205.3005)."}, "notes": ["The bands, and so the gap, were made self-consistent with spin–orbit coupling, with no atom moved.", "Coordinates of k are in the reciprocal axes of the conventional cell.", "The remaining notes are on the crystal's structure and ground state.", "In a crystal of molecules, the gap in r²SCAN+rVV10 was typically 35 to 45% narrower than by G₀W₀ in our tests."], "values": {"r²SCAN_gap_without_the_coupling_eV": 3.78, "r²SCAN_gap_with_the_coupling_eV": 3.78, "valence_top_at": "zone-boundary point k = (0.5, 0, −0.5)", "conduction_bottom_at": "Γ", "valence_spin_splitting_meV": 0, "valence_spin_splitting_coefficient_α_eV_Å": "under 0.05", "conduction_spin_splitting_meV": 0, "conduction_spin_splitting_coefficient_α_eV_Å": "under 0.05"}, "structure": {"cell": {"a": 5.451, "b": 6.715, "c": 15.384, "beta": 96.41}, "sites": [["C", "2a", 0.0246, 0, 0.4413], ["C", "2a", 0.0412, 0.3001, 0.1604], ["C", "2a", 0.0578, 0.3841, 0.0788], ["C", "2a", 0.0671, 0.4153, 0.7189], ["C", "2a", 0.1386, 0.8685, 0.9868], ["C", "2a", 0.1723, 0.7003, 0.8223], ["C", "2a", 0.1945, 0.256, 0.7774], ["C", "2a", 0.1885, 0.62, 0.7313], ["C", "2a", 0.3504, 0.7661, 0.9704], ["C", "2a", 0.3669, 0.682, 0.8885], ["H", "2a", 0.03, 0.721, 0.3828], ["H", "2a", 0.0596, 0.9266, 0.5043], ["H", "2a", 0.1143, 0.6153, 0.5552], ["H", "2a", 0.0857, 0.7242, 0.6862], ["H", "2a", 0.12, 0.1092, 0.7598], ["H", "2a", 0.1284, 0.9288, 0.2717], ["H", "2a", 0.1663, 0.2842, 0.8454], ["H", "2a", 0.1255, 0.9371, 0.0499], ["H", "2a", 0.193, 0.3158, 0.2119], ["H", "2a", 0.1959, 0.0629, 0.4234], ["H", "2a", 0.2228, 0.4641, 0.0666], ["H", "2a", 0.2511, 0.3152, 0.6145], ["H", "2a", 0.3928, 0.255, 0.7721], ["H", "2a", 0.4668, 0.7262, 0.6802], ["H", "2a", 0.5047, 0.7519, 0.0211], ["H", "2a", 0.4663, 0.1061, 0.125], ["O", "2a", 0.2168, 0.4898, 0.3726], ["O", "2a", 0.3858, 0.9574, 0.6259], ["O", "2a", 0.434, 0.6015, 0.7097], ["O", "2a", 0.4614, 0.7277, 0.4235], ["N", "2a", 0.0718, 0.3515, 0.6253], ["N", "2a", 0.431, 0.5573, 0.3903]], "relaxed_in": "r²SCAN+rVV10", "starting_structure": "a measured one from the Crystallography Open Database"}, "ground_state": {"method": "r²SCAN+rVV10", "program": "dft", "energy_above_hull_meV_per_atom": 271, "magnetic_order": "none"}, "notes_on_the_results": {"notes": ["Without the coupling, neither edge is a threefold level that lies clear of the other bands, so no split-off energy is given.", "Spins at the valence edge: the band's two branches lie within 1 meV of each other. Near the zone-boundary point k = (0.5, 0, −0.5) they have no splitting that is linear in k, or one with a coefficient under 0.05 eV Å.", "Spins at the conduction edge: the band's two branches lie within 1 meV of each other. Near Γ they have no splitting that is linear in k, or one with a coefficient under 0.05 eV Å.", "The remaining notes are on the crystal's structure and ground state.", "Its volume ends 5% smaller than in the measured structure from which it began. The calculation leaves out thermal and zero-point expansion."]}, "run_times": {"this_property": ["r²SCAN single point, 2 runs (64 atoms): 13 s (24 k-points) and 54 s (72 k-points) on 16 vCPUs (Intel Xeon).", "r²SCAN single point with band energies, 2 runs (64 atoms, 24 k-points): 25 s (bands at 22 k-points) and 62 s (bands at 55 k-points) on 16 vCPUs (Intel Xeon).", "r²SCAN+SOC single point with band energies (64 atoms, 24 k-points, with a search for the band edges over many further k-points): 4.8 min on 16 vCPUs (AMD EPYC).", "Together these used 2.0 vCPU-hours."]}}